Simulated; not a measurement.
{"formula": "YZnGa", "space_group": "P6_3/mmc", "property": "surface energy and work function", "of": {"face": "(1 0 -1 2)", "termination": "ZnGa, with 2 Y at 0.44 Å beneath it as cut"}, "method": {"name": "r²SCAN on a slab", "program": "dft", "known_error": "In our r²SCAN tests, work functions were 0.2 eV too low on average and up to 0.7 (37 faces of 16 crystals), and five elements' mean surface energies within 21% of measurement; compounds' are untested."}, "notes": ["The surface stress is rough: in our test on one face of a metal, it went from 0.8 to 1.9 N/m with the mesh and the thickness.", "The cut breaks 13.1 Y–Ga (3.11 Å), 13.1 Y–Zn (3.11 Å), 4.4 Y–Y (3.69 Å) and 4.4 Zn–Ga (2.51 Å) bonds per nm², for the two new faces together.", "The slab is bare and stoichiometric. A learned potential (PET-OMat) chose its cut and starting positions, from which r²SCAN relaxed it, with its middle held. A reconstruction may have been missed, and no other thickness was tried.", "The remaining notes are on the crystal's structure and ground state.", "A real form can lie above another if it is made at high pressure or temperature. DFT can also misrank two forms, as r²SCAN puts rutile above anatase, and hcp Co above bcc."], "caution": "Some of these results are doubtful; see the notes after them.", "structure": {"cell": {"a": 4.344, "c": 7.376}, "sites": [["Y", "2a", 0, 0, 0], ["Zn", "2c", "1/3", "2/3", 0.25], ["Ga", "2d", "1/3", "2/3", 0.75]], "relaxed_in": "r²SCAN", "starting_structure": "a calculated one from the Materials Project", "slab": {"atoms": 30, "thickness_A": 13.2, "surface_cell": {"a": 4.34, "b": 10.54, "gamma": 90.0}}}, "values": {"surface_energy_J_per_m2": 1.14, "work_function_eV": 3.47, "tensile_surface_stress_averaged_over_directions_N_per_m": 1.0, "outer_atoms_move_out_from_slab_middle_A": {"Zn": -0.38, "Ga": -0.31}}, "ground_state": {"method": "r²SCAN", "program": "dft", "energy_above_hull_meV_per_atom": 24, "magnetic_order": "none"}, "notes_on_the_results": {"notes": ["Relaxed in a learned potential, the crystal itself gains a little by distorting, which may have lowered this surface energy by up to 0.09 J/m².", "The remaining notes are on the crystal's structure and ground state.", "The crystal lies 24 meV per atom above another structure of this formula, one built by analogy with a form of ErZnGa, in space group P6_3mc."]}, "run_times": {"this_property": ["The learned potential PET-OMat, first guess at the structure, which DFT may not use (6 atoms): 7 s on 4 vCPUs (Intel Xeon).", "The learned potential PET-OMat, screening and relaxations of candidate slabs, 3 runs (at most 112 atoms): from 29 s (1 face) to 4.1 min (13 faces) on 16 vCPUs (AMD EPYC), summing to 5.6 min.", "r²SCAN relaxation in a fixed cell (30 atoms, 36 k-points, cell with vacuum, 5 steps): 5 s on one H100 GPU.", "r²SCAN relaxation in a fixed cell, 3 runs (cell with vacuum): from 11 s (12 atoms, 81 k-points, 8 steps) to 60 s (24 atoms, 45 k-points, 5 steps) on 16 vCPUs, summing to 1.7 min.", "r²SCAN single point, 5 runs: from 11 s (6 atoms, 1,521 k-points) to 2.6 min (6 atoms, 1,950 k-points) on 4 vCPUs, summing to 6.1 min.", "r²SCAN single point, 2 runs (24 atoms, 104 k-points, cell with vacuum): 47 to 59 s each on 16 vCPUs (Intel Xeon).", "Together these used 2.8 vCPU-hours and 5 s of an H100.", "These runs were for 4 cuts of its faces together."]}}